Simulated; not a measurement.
{"material": "amorphous SiO₂/largely crystalline HfO₂ with an oxide layer of 75% Sr and 25% Pr", "family": "dipole layers between amorphous silica and largely crystalline hafnia", "design": {"dopant": "Sr", "codopant": "Pr", "share": 25}, "added_cations_1e14_per_cm2": {"Pr": 1.81, "Sr": 5.44}, "method": "Learned potentials made this structure. NEP89 quenched the two films, and PET-MAD relaxed them, and then, with every mass set to 25 u, melted the middle of the stack at 5000 K, held it at 3200 K for 4.5 ps, cooled it to 1400 K in 9 ps and then to 100 K, and relaxed it. r²SCAN in our DFT code at 500 eV (PAW, Γ point, dipole correction) then relaxed it for up to 12 steps, towards 0.12 eV/Å. Atoms tagged 0 stayed where the potentials put them, and those tagged 2 moved as one body. The undoped stacks' and crystalline oxides' values were calculated beforehand in our DFT code, with the same PAW files. A threshold shift is the vacuum step of a blank, which is the same stack with a layer of HfO₂, less this stack's. The learned potential is poor for open 4f shells, so it melted La in place of Pr, and only the DFT relaxation tells the two apart. There Pr is trivalent, with its 4f electrons held in the core, so their levels are left out of the gap.", "check_against_measurements": "This method missed its check: for six elements, differences between mean shifts were 0.32 V off, where 0.25 was allowed and predicting no change gives 0.44. That supports a large change's direction, and not its size. The other quantities are unchecked. No measured shift was compared for Pr. Measured with Sr alone, in other stacks: the most negative of five caps of unknown dose (Kirsch et al., Applied Physics Letters, 2008), whose shifts were 0.25 to 0.6 V in size (Sivasubramani et al., VLSI Symposium 2007).", "limits": "There is no silicon channel, gate metal or fixed charge, and the layer was put at the interface by hand. The potentials have no explicit long-range electrostatics. PET-MAD's energies favour large dipoles more than r²SCAN's do, so it probably exaggerates differences between layers. The slab's free faces can set its gap. The melt's height is fixed by an assumed volume for each oxide, which the added thickness mostly repeats.", "note": "This is one small glass. Its step scatters from glass to glass by 0.6 to 1.2 V, depending on the layer, so only the mean of many is a prediction. A state's shares are as our DFT code divides it among the atoms, and another division would give other shares.", "caution": "Some of these results are doubtful; see the notes after them.", "zero_of_the_shifts": "The blank only adds HfO₂ to HfO₂, which should shift nothing, yet its vacuum step lies 0.26 ± 0.05 V from that of the stack with no layer, for an unknown cause. So the zero of these shifts is unsure by about that much, and those from the blank were mostly more negative than the measured ones.", "threshold_shift_of_all_cells_V": {"mean": -0.888, "standard_error": 0.077, "cells": 127, "mean_from_the_stack_with_no_layer": -0.621}, "r2SCAN": {"vacuum_step_hafnia_less_silica_eV": -0.627, "slab_gap_eV": 4.054, "highest_filled_state_shares": {"Si": 0.05, "O": 0.94, "Hf": 0.0, "Sr": 0.01, "Pr": 0.0}, "lowest_empty_state_shares": {"Si": 0.12, "O": 0.65, "Hf": 0.08, "Sr": 0.13, "Pr": 0.02}, "threshold_shift_V": -0.62, "largest_force_left_eV_per_angstrom": 0.076, "dopants": {"Pr": {"effective_coordination_number": 6.22, "oxygen_bond_angstrom": 2.463, "share_of_its_oxygens_on_Si": 0.09, "share_of_its_oxygens_on_Hf": 0.82}, "Sr": {"effective_coordination_number": 4.91, "oxygen_bond_angstrom": 2.525, "share_of_its_oxygens_on_Si": 0.59, "share_of_its_oxygens_on_Hf": 0.41}}, "Si_O_Si_bridges": 44, "oxygens_on_one_Si": 8, "O_O_bonds": 0}, "structure_from_the_learned_potentials": {"cell_angstrom": [10.5, 10.5, 29.0], "elements": "Si O O O O O O Si O Si O O Si O Si Si O O O O O O O Si O Si Si Si O Si O O Si O Si O O O Si Si O O O O O O Si Si O O O O O O Si Si O O O O O Si Si O O O O Si O Si O Si Hf O O Hf O O Hf Hf Hf O O Hf O O Hf O O O O O O Hf Hf O O Hf O O O O O O O O Hf O O Hf O O Hf Hf O O Hf O O O O O O Hf O Hf O O O Hf O O O Hf Hf Hf Hf O O O O O Hf Hf O O O Sr Pr Sr O O Sr Pr O Sr Sr O O Sr O", "tags": "11101010101011101001100101010110001111101001011000011100110100110100000121111222111222112121221211121112111222122122121122212111121221212121222211111111111111111", "positions_angstrom": [[7.563, 2.521, 10.753], [2.339, 0.249, 10.652], [2.58, 5.12, 11.922], [4.388, 4.452, 6.073], [3.342, 8.585, 11.496], [7.135, 4.186, 6.006], [0.708, 1.428, 12.218], [8.097, 5.47, 6.381], [5.07, 4.285, 11.595], [2.338, 1.19, 5.817], [4.88, 0.151, 10.966], [5.652, 2.505, 7.45], [5.589, 7.206, 9.643], [7.038, 6.482, 9.89], [1.117, 5.068, 12.639], [0.326, 8.301, 8.442], [8.925, 8.07, 12.421], [5.387, 7.601, 8.051], [7.51, 8.94, 6.984], [6.739, 2.448, 12.172], [4.651, 6.346, 13.092], [2.685, 3.723, 7.785], [7.8, 0.941, 7.575], [0.202, 2.494, 11.072], [9.202, 10.196, 5.429], [5.203, 3.028, 12.607], [0.176, 9.542, 5.76], [4.125, 5.618, 11.77], [9.549, 5.746, 5.68], [3.65, 1.174, 10.818], [0.676, 8.868, 11.321], [5.148, 8.707, 5.789], [6.307, 1.23, 8.222], [0.181, 9.492, 7.374], [2.08, 9.146, 10.617], [7.674, 4.003, 10.173], [9.554, 8.321, 9.354], [4.372, 6.371, 10.311], [7.359, 5.129, 9.084], [5.132, 10.328, 6.045], [9.12, 2.026, 10.788], [1.743, 5.409, 5.845], [5.978, 4.854, 8.287], [0.24, 4.005, 11.704], [0.517, 6.892, 7.652], [3.612, 2.046, 9.457], [4.836, 9.22, 11.743], [0.481, 6.482, 6.078], [0.49, 7.967, 5.292], [2.345, 2.781, 5.36], [3.814, 0.568, 5.5], [5.894, 8.429, 10.726], [1.838, 8.564, 9.142], [0.584, 6.603, 12.709], [2.765, 4.144, 6.215], [6.256, 7.944, 6.72], [6.723, 1.507, 9.766], [8.937, 0.451, 13.06], [8.501, 5.274, 7.957], [3.872, 2.078, 12.179], [6.557, 0.323, 5.382], [7.849, 10.387, 6.313], [10.486, 0.426, 13.401], [0.469, 9.298, 13.649], [1.267, 0.123, 5.188], [1.033, 2.478, 9.647], [5.297, 0.058, 7.671], [2.272, 2.344, 8.53], [1.971, 1.234, 7.401], [5.749, 4.013, 6.896], [7.004, 6.656, 6.101], [10.493, 8.102, 12.572], [9.897, 2.17, 23.377], [1.828, 7.36, 20.162], [4.189, 2.52, 18.714], [0.345, 5.761, 19.683], [7.146, 0.414, 20.09], [3.499, 3.919, 23.804], [2.056, 7.418, 22.282], [4.647, 5.667, 23.37], [2.82, 3.954, 18.319], [6.976, 9.15, 17.999], [4.694, 7.614, 19.532], [9.895, 5.67, 23.386], [5.897, 5.668, 21.785], [5.939, 0.417, 23.751], [0.308, 2.077, 19.66], [1.8, 4.002, 20.094], [8.747, 7.421, 23.812], [9.574, 2.022, 17.948], [8.75, 0.426, 23.812], [2.081, 9.188, 18.29], [8.748, 3.918, 23.807], [4.646, 9.165, 23.376], [0.43, 9.182, 19.607], [0.646, 9.163, 21.8], [2.48, 4.184, 16.345], [0.498, 5.121, 16.12], [1.093, 4.512, 14.152], [0.69, 3.921, 23.75], [7.13, 7.365, 20.168], [9.264, 3.984, 16.067], [9.69, 3.864, 19.783], [3.174, 9.166, 21.988], [9.81, 5.463, 17.908], [0.042, 6.965, 15.795], [3.099, 7.323, 18.389], [8.426, 2.171, 21.988], [0.69, 0.42, 23.75], [7.312, 7.42, 22.278], [9.833, 7.493, 19.562], [3.498, 7.418, 23.803], [9.897, 9.169, 23.387], [5.983, 5.769, 19.58], [8.425, 9.172, 22.001], [3.171, 5.668, 21.987], [8.365, 0.371, 18.034], [0.653, 2.169, 21.795], [9.77, 0.339, 19.85], [7.071, 2.24, 18.073], [0.645, 5.672, 21.798], [3.177, 2.167, 21.994], [5.94, 3.924, 23.75], [5.902, 2.04, 19.634], [3.499, 0.416, 23.806], [6.028, 9.105, 19.725], [4.292, 5.374, 18.464], [1.686, 2.176, 18.127], [4.74, 0.119, 19.268], [7.313, 0.421, 22.284], [1.695, 5.821, 18.071], [8.424, 5.671, 21.997], [5.938, 7.414, 23.746], [8.541, 3.828, 18.039], [7.31, 3.921, 22.278], [3.039, 0.636, 18.341], [4.645, 2.168, 23.383], [9.843, 9.451, 17.694], [5.899, 2.174, 21.8], [6.715, 3.906, 20.136], [0.689, 7.42, 23.76], [5.9, 9.164, 21.793], [2.061, 3.918, 22.278], [2.062, 0.417, 22.279], [7.622, 0.31, 16.159], [3.78, 7.728, 16.578], [1.829, 0.493, 20.134], [4.707, 5.68, 15.544], [8.548, 7.382, 17.242], [8.434, 9.722, 10.724], [7.125, 5.429, 17.979], [5.427, 9.245, 13.222], [8.339, 2.064, 14.777], [5.641, 9.443, 15.833], [0.468, 1.062, 14.797], [2.604, 2.308, 14.776], [6.917, 7.21, 13.142], [6.704, 7.483, 15.534], [3.404, 0.396, 16.408], [1.21, 9.266, 15.966], [5.093, 3.28, 14.171]]}, "structure_after_r2SCAN": {"cell_angstrom": [10.5, 10.5, 29.0], "elements": "Si O O O O O O Si O Si O O Si O Si Si O O O O O O O Si O Si Si Si O Si O O Si O Si O O O Si Si O O O O O O Si Si O O O O O O Si Si O O O O O Si Si O O O O Si O Si O Si Hf O O Hf O O Hf Hf Hf O O Hf O O Hf O O O O O O Hf Hf O O Hf O O O O O O O O Hf O O Hf O O Hf Hf O O Hf O O O O O O Hf O Hf O O O Hf O O O Hf Hf Hf Hf O O O O O Hf Hf O O O Sr Pr Sr O O Sr Pr O Sr Sr O O Sr O", "tags": "11101010101011101001100101010110001111101001011000011100110100110100000121111222111222112121221211121112111222122122121122212111121221212121222211111111111111111", "positions_angstrom": [[7.545, 2.506, 10.714], [2.301, 0.274, 10.64], [2.498, 5.008, 11.776], [4.388, 4.452, 6.073], [3.24, 8.575, 11.477], [7.135, 4.186, 6.006], [0.616, 1.474, 12.16], [8.097, 5.47, 6.381], [5.009, 4.226, 11.496], [2.338, 1.19, 5.817], [4.837, 0.097, 10.912], [5.652, 2.505, 7.45], [5.531, 7.152, 9.62], [6.999, 6.47, 9.896], [0.998, 5.064, 12.417], [0.326, 8.301, 8.442], [8.813, 7.995, 12.225], [5.387, 7.601, 8.051], [7.51, 8.94, 6.984], [6.725, 2.447, 12.133], [4.539, 6.288, 12.973], [2.685, 3.723, 7.785], [7.8, 0.941, 7.575], [0.132, 2.492, 10.963], [9.202, 10.196, 5.429], [5.183, 3.018, 12.553], [0.176, 9.542, 5.76], [4.032, 5.542, 11.664], [9.549, 5.746, 5.68], [3.636, 1.157, 10.794], [0.563, 8.966, 11.191], [5.148, 8.707, 5.789], [6.307, 1.23, 8.222], [0.181, 9.492, 7.374], [2.018, 9.179, 10.579], [7.651, 4.0, 10.169], [9.514, 8.274, 9.291], [4.291, 6.311, 10.215], [7.358, 5.131, 9.086], [5.132, 10.328, 6.045], [9.083, 1.994, 10.636], [1.743, 5.409, 5.845], [5.978, 4.854, 8.287], [0.106, 4.042, 11.465], [0.517, 6.892, 7.652], [3.61, 2.048, 9.45], [4.747, 9.172, 11.699], [0.481, 6.482, 6.078], [0.49, 7.967, 5.292], [2.345, 2.781, 5.36], [3.814, 0.568, 5.5], [5.796, 8.367, 10.705], [1.839, 8.57, 9.108], [0.57, 6.633, 12.419], [2.765, 4.144, 6.215], [6.256, 7.944, 6.72], [6.674, 1.491, 9.764], [8.794, 0.414, 12.797], [8.501, 5.274, 7.957], [3.871, 2.03, 12.168], [6.557, 0.323, 5.382], [7.849, 10.387, 6.313], [10.313, 0.405, 13.249], [0.289, 9.277, 13.478], [1.267, 0.123, 5.188], [1.007, 2.446, 9.577], [5.297, 0.058, 7.671], [2.272, 2.344, 8.53], [1.971, 1.234, 7.401], [5.749, 4.013, 6.896], [7.004, 6.656, 6.101], [10.374, 8.091, 12.377], [9.596, 2.026, 23.044], [1.545, 7.208, 19.837], [3.898, 2.373, 18.424], [0.055, 5.624, 19.367], [6.873, 0.279, 19.756], [3.199, 3.774, 23.47], [1.756, 7.273, 21.949], [4.347, 5.522, 23.037], [2.54, 3.806, 18.009], [6.75, 8.991, 17.706], [4.424, 7.476, 19.224], [9.595, 5.525, 23.052], [5.596, 5.524, 21.452], [5.638, 0.272, 23.418], [0.03, 1.95, 19.326], [1.5, 3.859, 19.764], [8.447, 7.276, 23.479], [9.281, 1.899, 17.627], [8.45, 0.282, 23.478], [1.833, 9.046, 18.009], [8.448, 3.773, 23.474], [4.345, 9.02, 23.042], [0.153, 9.05, 19.286], [0.346, 9.018, 21.467], [2.232, 4.051, 16.052], [0.231, 5.022, 15.846], [0.854, 4.491, 13.904], [0.39, 3.776, 23.417], [6.855, 7.214, 19.835], [8.983, 3.888, 15.749], [9.398, 3.727, 19.462], [2.874, 9.022, 21.655], [9.514, 5.336, 17.607], [-0.232, 6.857, 15.492], [2.828, 7.17, 18.1], [8.126, 2.026, 21.655], [0.39, 0.275, 23.417], [7.012, 7.275, 21.945], [9.556, 7.363, 19.252], [3.198, 7.273, 23.469], [9.597, 9.024, 23.054], [5.709, 5.631, 19.259], [8.125, 9.027, 21.668], [2.87, 5.523, 21.653], [8.1, 0.226, 17.732], [0.353, 2.024, 21.461], [9.499, 0.208, 19.533], [6.777, 2.115, 17.72], [0.344, 5.528, 21.465], [2.877, 2.022, 21.66], [5.639, 3.78, 23.417], [5.635, 1.902, 19.291], [3.199, 0.271, 23.473], [5.76, 8.958, 19.406], [4.002, 5.236, 18.17], [1.408, 2.031, 17.784], [4.506, -0.032, 18.872], [7.013, 0.276, 21.95], [1.404, 5.683, 17.741], [8.124, 5.526, 21.664], [5.638, 7.27, 23.413], [8.25, 3.704, 17.726], [7.01, 3.776, 21.945], [2.774, 0.502, 18.033], [4.345, 2.023, 23.049], [9.59, 9.32, 17.384], [5.599, 2.03, 21.467], [6.454, 3.765, 19.794], [0.389, 7.275, 23.427], [5.599, 9.019, 21.46], [1.761, 3.773, 21.944], [1.762, 0.272, 21.946], [7.336, 0.163, 15.87], [3.56, 7.612, 16.326], [1.556, 0.362, 19.803], [4.692, 5.54, 15.462], [8.296, 7.26, 16.944], [8.298, 9.683, 10.59], [6.808, 5.301, 17.625], [5.317, 9.199, 13.176], [8.018, 1.957, 14.553], [5.36, 9.297, 15.631], [0.215, 0.997, 14.677], [2.352, 2.191, 14.558], [6.84, 7.074, 13.007], [6.525, 7.304, 15.32], [3.169, 0.236, 16.101], [0.999, 9.118, 15.726], [5.137, 3.283, 14.11]]}, "notes_on_the_results": {"known_limit": "Where our DFT code holds a lanthanide's 4f shell in the core, it uses pslibrary's PAW files with an added f projector. That projector was set by agreement with VASP, so a repeat in VASP isn't wholly independent. "}, "run_times": ["melt and quench of 2 cells with the learned potential PET-MAD, 64 runs (161 atoms): 2,069 to 5,123 s each on 4 vCPUs (AMD EPYC, Intel Xeon).", "r²SCAN relaxation in our DFT code, 127 runs (161 atoms): 134 to 1,292 s each on 16 vCPUs (AMD EPYC, Intel Xeon).", "HSE06 single point in our DFT code, 4 runs (161 atoms): 418 to 782 s each on 16 vCPUs (AMD EPYC, Intel Xeon)."]}